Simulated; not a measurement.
{"formula": "PbIn2Br6", "space_group": "R3", "property": "orbital make-up of the electronic states", "method": {"name": "r²SCAN+rVV10, with Löwdin's projections of the states", "program": "our DFT code", "known_error": "In our tests on 61 crystals, our DFT code and VASP agreed within 0.05 eV on a centre and 1 point on a share nine times in ten, but another choice of orbitals often changes a share by 10 to 60% of itself, and typically moves a centre by 0.1 eV, or by 0.3 for an early metal's d and 0.7 for a metal's p."}, "notes": ["Our DFT code projects the states on free atoms' orbitals, made orthogonal by Löwdin's method, and our own script averages over energy, so counts and shares are approximate.", "A shell's centre is the mean energy of the middle 80% of its filled states, over all its element's atoms, and its marks are the means around their 10% and 90% points. Its count includes its share of the bonds, so a formally empty shell has one too.", "Energies are from the valence-band top, and states are counted down to −17 eV. A shell may have gaps between its marks, so its centre is a mean and needn't be a level. Weight in a distant band can pull a mark far out, and the centre too.", "The shares of the highest filled and the lowest empty state are means over any states that are degenerate with them. Those within 0.3 eV can differ, since a flatter band nearby can outweigh that state.", "The rest of the states lies in shells that aren't named, such as most elements' outer s, or in no orbital, as between the atoms.", "These states are calculated without spin–orbit coupling, which would split Br 4p, In 5p and Pb 6p.", "The remaining notes are on the crystal's structure and ground state.", "Without spin–orbit coupling, the gap in r²SCAN+rVV10 of a halide of Tl or Pb is typically about 10% too narrow."], "values": {"filled_shells": {"Pb 6s": {"electrons_per_atom": 2.0, "centre_eV": -7.28, "lower_mark_eV": -7.8, "upper_mark_eV": -1.9}, "Pb 6p": {"electrons_per_atom": 1.3, "centre_eV": null, "lower_mark_eV": null, "upper_mark_eV": -1.9}, "In 5s": {"electrons_per_atom": 1.4, "centre_eV": -3.21, "lower_mark_eV": -7.7, "upper_mark_eV": -0.1}, "In 5p": {"electrons_per_atom": 1.2, "centre_eV": null, "lower_mark_eV": null, "upper_mark_eV": -1.9}, "Br 4p": {"electrons_per_atom": 5.3, "centre_eV": -2.2, "lower_mark_eV": -4.1, "upper_mark_eV": -1.1}}, "shares_within_0.3_eV_of_the_valence_band_top_percent": {"Br 4p": 53, "In 5s": 45, "In 5p": 1, "the rest": 1}, "shares_within_0.3_eV_of_the_conduction_band_bottom_percent": {"In 5s": 49, "Br 4p": 38, "Pb 6p": 4, "In 5p": 1, "the rest": 8}, "shares_of_the_highest_filled_state_percent": {"Br 4p": 55, "In 5s": 44, "the rest": 1}, "shares_of_the_lowest_empty_state_percent": {"In 5s": 51, "Br 4p": 39, "Pb 6p": 2, "the rest": 8}}, "structure": {"cell": {"a": 7.402, "c": 18.314}, "sites": [["Pb", "3a", 0, 0, 0], ["In", "3a", 0, 0, 0.2066], ["In", "3a", 0, 0, 0.4799], ["Br", "9b", 0.0016, 0.5893, 0.9517], ["Br", "9b", 0.1057, 0.3431, 0.7809]], "relaxed_in": "r²SCAN+rVV10", "starting_structure": "a calculated one from the Alexandria database"}, "ground_state": {"method": "r²SCAN+rVV10", "program": "our DFT code", "energy_above_hull_meV_per_atom": 30, "magnetic_order": "none"}, "notes_on_the_results": {"notes": ["Part of Pb 6p lies far down, among the s bands, which pull its lower mark down to −13.4 eV, and can pull its centre too, which comes out at −3.89 eV, so neither is given as a value.", "Part of In 5p lies far down, among the s bands, which pull its lower mark down to −14.7 eV, and can pull its centre too, which comes out at −6.15 eV, so neither is given as a value."]}, "run_times": {"this_property": ["Our DFT code, r²SCAN+rVV10 single point with density of states (9 atoms, 4×4×4 k-mesh, 9×9×9 k-mesh for the density of states): 35 s on 16 vCPUs (Intel Xeon)."]}}